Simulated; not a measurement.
{"title": "A matched pair for the selective deposition of Mo: Mo(cht)(CO)₃, with BuSH as the inhibitor, on Mo(110) and on SiO₂", "precursor": "Mo(cht)(CO)₃ [tricarbonyl(cycloheptatriene)molybdenum]", "inhibitor": "BuSH [butanethiol]", "co-reactant": "H₂ [hydrogen]", "series": ["Selective deposition: each precursor, after BuSH [butanethiol], on two surfaces. The first is bare Mo(110), and the second is amorphous SiO₂ with 4.1 OH per nm²", "Selective deposition: Mo(cht)(CO)₃ [tricarbonyl(cycloheptatriene)molybdenum], after each inhibitor, on two surfaces. The first is bare Mo(110), and the second is amorphous SiO₂ with 4.1 OH per nm²"], "method": "Plane-wave PAW DFT, on periodic slabs. Learned potentials quenched any glass and proposed the poses and paths, and r²SCAN+rVV10 refined the lowest, so it gives the structures, bond lengths and charges. The other functionals' energies are single points on those structures, with hybrids only where the slab has a gap. A lower pose or path may exist, and only a few sorts of first reaction were searched. On a layer those were up to three sorts at what is left of the surface, and one attack on the inhibitor.", "known_errors": "Such calculations failed our test of whether they predict a measured selectivity. A kinetic rule, which we fixed beforehand, turned their energies into a call of growth on one surface, on the other, or with no selectivity. It was right for 22 of 50 published cases (44%), where always saying “no selectivity” is right for 25. Of the 25 selective cases it got 6 and had 3 backwards, and it called 9 of the other 25 selective. Where all the functionals agreed it was right for 19 of 38. On 24 further cases it got 11, as does that same guess. This tests the slabs, the energies and that rule together, and says nothing of any one energy's accuracy. The simpler comparisons of rates that are given here weren't tested themselves, and neither they nor the methods' agreement should be read as a forecast of whether or where a film grows. Each surface is one small, ideal patch, which is taken to stay as it is. A rate is that of the most reactive site that was found, however scarce, so a face with few such sites can seem as reactive as one with many. Steps, grain boundaries, dirt, later reactions, the precursor's decomposition in the gas and the growth of nuclei are left out, so a ratio of first steps' rates isn't a film's selectivity. This method's transition states missed our check against measurements: r²SCAN+rVV10 put 18 of 19, mostly of small molecules on silicon and metals, lower against the gas than experiments do, and was off by 0.38 eV on average (76% of their mean size, or 3.7 decades in a rate at 250 °C), and rev-vdW-DF2 by 0.30 eV (59%). A second check judged r²SCAN+rVV10's mean errors by pass marks that we fixed beforehand. Its measurements are mostly of small molecules, and its desorptions mostly of weakly bound ones, near 200 K. The 55 free-energy barriers to desorption from metals were 22% off, mostly too high, which passes, but is no better than guessing one value for all (rev-vdW-DF2 was 30% off, mostly too low, and misses). Without Au and Ag r²SCAN+rVV10's error is 32%, which would miss. The 31 on bare oxides and graphite were 18% off, which passes (rev-vdW-DF2 was 29% off, and misses). The 20 prefactors of desorption were 1.5 decades off, mostly too high, which only just passes, but is no better than guessing one value for all. The 16 free-energy barriers to a first reaction on metals were 26% off, mostly too low, which misses (rev-vdW-DF2 was 26% off, mostly too low, and misses). The 14 free-energy barriers to a layer's decomposition on metals were 51% off, mostly too high, which misses, and is no better than guessing one value for all (rev-vdW-DF2 was 50% off, and misses). The worst was four times too high, in a perfect layer that left its fragments no free site, and 3 more layers gave no value. The 10 chances that a precursor reacts at a collision were 4.2 decades off, too high in 8, which misses, and is no better than guessing one value for all (rev-vdW-DF2 was 4.0 decades off, too high in 8, and misses). About half of those references are our estimates from the dose that saturates a face, whereas the calculation is for its best site. The 12 chances that H₂ or CH₄ reacts at a collision with a metal were 1.6 decades off, too high in 12, which passes (rev-vdW-DF2 was 1.0 decades off, too high in 10, and passes). The 43 full layers' densities were 27% off, which misses. On metals the outcome was right for 42 of 43 molecules that react on heating, and 18 of 27 that leave whole, which misses. Another 5 of its slowest cases hadn't ended. No rate was checked for a precursor of Mo, Ru or Hf, on a native oxide, or for any precursor on a layer. The SiO₂ slab isn't in its lowest form. The values here count from the slab as it was prepared, unless they say otherwise.", "definitions": "Energies are electronic ones, in eV, with no zero-point term. A binding energy, a top and a reaction energy count from the surface and the molecule apart, and are negative where they lie lower. A reaction's top is its highest saddle, or what stands in for one, and its products may lie higher still. Its barrier is that top above the whole molecule's bound state, as it's given. No barrier was searched between that state and the gas or a path's start, so the desorption barrier is taken as the binding's size. A reaction's values are those of the site where its path was followed, and its product may lie lower at another. A table of the fastest reaction's rates takes each method's own fastest at each temperature. But on a layer each reaction's way in from the gas was followed too, and gives the top where it's the harder step. A layer's loss counts from the intact layer, with any co-reactant apart. It's that of one of the better-held molecules, so a weaker one may go sooner, and the last ones later. A method that has no value for it is given r²SCAN+rVV10's in the fates. Those and the uptakes are a freshly dosed layer's, before any co-reactant. A star marks what is bound to the surface, and ·H a molecule or ligand that has taken up a hydrogen.", "rates": {"about": "Rates are by transition-state theory, from each named method's energies on r²SCAN+rVV10's structures, with a value for each temperature. The spread is the range of the methods' logarithms. rev-vdW-DF2 and optB88-vdW are close kin, so their agreement shows little. Gases are ideal, with their translation, rigid rotation, symmetry number and spin. Calculated vibrations are r²SCAN+rVV10's harmonic ones, of the whole molecule and of the surface's light atoms that it engages. A small imaginary one counts as real, and any under 50 cm⁻¹ is raised to that. Estimated vibrations come from a rule of ours, which turns a gas's rigid motions into soft vibrations and is fitted to calculated ones, so their prefactors are only typical ones. On 919 calculated states, most of them outside that fit, it misses the free energy's thermal part by 12% on average (about 13-fold in a rate at 280 °C), and by far more with bulky ligands, so it's shifted to match a like calculated state where there is one. For a bulky precursor that is bonded or reacting on an insulator's layer, that shift instead comes from fits of ours to how tightly its structure is held, made on about 4,000 calculated states. With each face left out in turn, they miss those states' thermal part by 5% on average (about threefold in a rate at 250 °C). They're less sure in the most crowded states, and at a top that is no saddle. On a conductor's layer the same fits are used, and are less sure, since they were made on insulators. They're corrected there by half of their mean miss on the clean face, for that precursor or else for others. Every site is taken to cover 0.2 nm², to match the calculated one, to ignore its neighbours and to trap each molecule that strikes it while it's empty. Desorption follows from that by detailed balance. “At once” marks a constant over kT/h, about 10¹³ s⁻¹, where this theory fails and no spread is given. A reaction's rate is how fast an unreacted site is converted for good, if that were its only reaction. A product can fall back until its by-product leaves, or until a further step uses it up, which is assumed to take a second. Only the time that a site spends unreacted is counted, so a rate can exceed that step's. A layer's group that leaves as a molecule counts as lost only once it's in the gas. An H atom that splits off an arriving molecule on a metal is assumed not to return. The rate includes the wait for a molecule, so it can't exceed the collisions, and methods that all reach that limit may still differ on the barrier. Tunnelling, other conformers and a weakly bound molecule's free gliding are left out, so the spread isn't the whole error. These are single steps on an ideal face, and not rates of growth.", "celsius": [150, 250, 350], "pressures_Pa": {"precursor": 10, "inhibitor": 100, "co-reactant": 100}}, "surfaces": {"Mo(110)": {"is": "bare Mo(110)", "work_function_eV": {"r²SCAN+rVV10": 4.74}}, "SiO₂": {"is": "amorphous SiO₂ with 4.1 OH per nm²", "note": "This is one patch of 1.5 nm² of one glass, whose sites differ from each other and from other patches'. It has strained small rings, and hollows about 5 Å deep.", "slab's_band_edges_from_the_vacuum_eV": {"r²SCAN+rVV10": {"highest_filled": -8.15, "lowest_empty": -1.93}, "HSE06-D3(BJ)": {"highest_filled": -9.09, "lowest_empty": -1.75}}}}, "precursor_on_the_clean_surfaces": {"Mo(110)": {"cell": "1.12 nm², 64 atoms before the gas, 3×3 k-points and 540 eV", "doubts": ["Some of these results are doubtful; see the notes after them."], "whole_molecule": {"held_by": "4 bonds between its Mo and the face's Mo, 10 bonds between its C and the face's Mo and 4 bonds between its O and the face's Mo", "shortest_distances_Å": {"its Mo to the face's Mo": 2.72, "its C to the face's Mo": 2.2, "its O to the face's Mo": 2.12}, "its_most_stretched_bond": "Mo–C, by 48%", "bader_charge_of_the_bound_molecule_e": -2.9, "binding_energy_eV": {"r²SCAN+rVV10": -5.95, "rev-vdW-DF2": -5.33, "optB88-vdW": -4.95, "spread": "1.00 eV (17%)"}, "vibrations": "calculated", "desorption": {"log10_prefactor_per_second_at_250_C": 20.7, "log10_rate_constant_per_second": {"r²SCAN+rVV10": [-52.1, -38.1, -28.7], "rev-vdW-DF2": [-44.7, -32.1, -23.7], "optB88-vdW": [-40.2, -28.5, -20.6], "spread": [11.9, 9.6, 8.1]}}}, "fastest_reaction_by_r²SCAN+rVV10_at_250_C": {"equation": "Mo(cht)(CO)₃ → Mo(cht)(CO)₂* + CO*", "doubts": ["Some of these results are doubtful; see the notes after them."], "sort": "scission of its Mo–CO bond", "lengths_at_its_top_Å": {"Mo–C, parting": 2.58}, "bader_charge_of_the_gas's_atoms_at_its_end_e": -3.26, "reaction_energy_eV": {"r²SCAN+rVV10": -6.26, "rev-vdW-DF2": -5.57, "optB88-vdW": -5.29, "spread": "0.97 eV (15%)"}, "vibrations": "calculated", "log10_prefactor_per_second_at_250_C": 12.4, "notes_on_the_results": {"doubts": ["By r²SCAN+rVV10 at 250 °C its product mostly falls back, so its rate rests on the assumed further step, and would be higher if that is quicker, as when its parts move apart on the metal or one of them desorbs.", "One of its bonds parts where no saddle was located, so its saddle is that of another stage.", "Its reaction energy is that of a lower form of the product, to which no way was calculated."]}}, "notes_on_the_results": {"doubts": ["The bound molecule has a bond far longer than in the gas (Mo–C, by 48%), so it's only loosely called whole. Its binding, and the barriers that count from it, are those of a molecule that has already opened or partly come apart."]}}, "SiO₂": {"cell": "1.45 nm², 101 atoms before the gas, 1×1 k-points and 540 eV", "doubts": ["The loss of its triene wasn't among the sorts that were searched, and might be faster than any that is given."], "whole_molecule": {"held_by": "2 hydrogen bonds between its O and the face's H", "shortest_distances_Å": {"its O to the face's H": 1.8}, "its_most_stretched_bond": "Mo–C, by 3%", "bader_charge_of_the_bound_molecule_e": 0.03, "binding_energy_eV": {"r²SCAN+rVV10": -1.15, "rev-vdW-DF2": -1.04, "optB88-vdW": -1.39, "HSE06-D3(BJ)": -1.27, "ωB97M-V": -1.16, "spread": "0.35 eV (30%)"}, "vibrations": "calculated", "desorption": {"log10_prefactor_per_second_at_250_C": 19.2, "log10_rate_constant_per_second": {"r²SCAN+rVV10": [6.8, 9.2, 10.8], "rev-vdW-DF2": [8.1, 10.3, 11.7], "optB88-vdW": [4.0, 6.9, 8.8], "HSE06-D3(BJ)": [5.3, 8.0, 9.8], "ωB97M-V": [6.7, 9.1, 10.7], "spread": [4.1, 3.4, 2.9]}}}, "fastest_reaction_by_r²SCAN+rVV10_at_250_C": {"equation": "O–H* + Mo(cht)(CO)₃ → O–Mo(CO)₃(cht·H)*", "doubts": ["Some of these results are doubtful; see the notes after them."], "sort": "addition of the face's O–H to its cht ligand and its Mo", "lengths_at_its_top_Å": {"O–H, parting": 1.39, "H–C, forming": 1.4, "Mo–O, forming": 3.32}, "bader_charge_of_the_gas's_atoms_at_its_end_e": 0.75, "reaction_energy_eV": {"r²SCAN+rVV10": -1.12, "rev-vdW-DF2": -1.01, "optB88-vdW": -1.33, "HSE06-D3(BJ)": -1.15, "ωB97M-V": -1.28, "spread": "0.32 eV (29%)"}, "vibrations": "calculated", "log10_prefactor_per_second_at_250_C": 13.8, "notes_on_the_results": {"doubts": ["By r²SCAN+rVV10 at 250 °C its product mostly falls back, so its rate rests on the assumed further step, and would be higher if that is quicker.", "A path with a saddle 0.14 eV lower was passed over, for its poorer product or its other stages."]}}, "other_reactions": [{"equation": "Mo(cht)(CO)₃ → Mo(cht)(CO)₂* + CO", "r²SCAN+rVV10": {"reaction_energy_with_the_by_product_in_the_gas_eV": 0.73}}]}}, "inhibitor_on_the_clean_surfaces": {"Mo(110)": {"cell": "1.12 nm², 64 atoms before the gas, 3×3 k-points and 510 eV", "whole_molecule": {"held_by": "2 bonds between its S and the face's Mo", "shortest_distances_Å": {"its S to the face's Mo": 2.42}, "bader_charge_of_the_bound_molecule_e": -0.24, "binding_energy_eV": {"r²SCAN+rVV10": -2.05, "rev-vdW-DF2": -1.85, "optB88-vdW": -1.84, "spread": "0.21 eV (10%)"}, "vibrations": "calculated", "desorption": {"log10_prefactor_per_second_at_250_C": 18.1, "log10_rate_constant_per_second": {"r²SCAN+rVV10": [-5.5, -0.9, 2.1], "rev-vdW-DF2": [-3.1, 1.0, 3.7], "optB88-vdW": [-2.9, 1.1, 3.8], "spread": [2.6, 2.0, 1.7]}}}, "fastest_reaction_by_r²SCAN+rVV10_at_250_C": {"equation": "BuSH → SBu* + H*, by S–H scission", "sort": "scission of its S–H bond", "lengths_at_its_top_Å": {"S–H, parting": 1.41}, "bader_charge_of_the_gas's_atoms_at_its_end_e": -1.1, "vibrations": "calculated", "log10_prefactor_per_second_at_250_C": 12.3}, "other_reactions": [{"equation": "BuSH → C₄H₉S* + H*"}, {"equation": "BuSH → C₄H₉S* + H*, by C–H scission"}]}, "SiO₂": {"cell": "1.45 nm², 101 atoms before the gas, 1×1 k-points and 540 eV", "whole_molecule": {"held_by": "2 hydrogen bonds between its S and the face's H", "shortest_distances_Å": {"its S to the face's H": 2.17}, "bader_charge_of_the_bound_molecule_e": 0.09, "binding_energy_eV": {"r²SCAN+rVV10": -0.94, "rev-vdW-DF2": -0.9, "optB88-vdW": -1.14, "HSE06-D3(BJ)": -1.03, "ωB97M-V": -0.94, "spread": "0.24 eV (26%)"}, "vibrations": "calculated", "desorption": {"log10_prefactor_per_second_at_250_C": 17.4, "log10_rate_constant_per_second": {"r²SCAN+rVV10": [7.6, 9.5, 10.8], "rev-vdW-DF2": [8.1, 9.9, 11.1], "optB88-vdW": [5.2, 7.5, 9.1], "HSE06-D3(BJ)": [6.5, 8.6, 10.0], "ωB97M-V": [7.6, 9.5, 10.8], "spread": [2.9, 2.4, 2.0]}}}, "fastest_reaction_by_r²SCAN+rVV10_at_250_C": {"equation": "OH* + BuSH → SBu* + H₂O", "sort": "condensation of its S–H with the face's O–H group", "lengths_at_its_top_Å": {"S–H, parting": 1.68, "Si–O, parting": 1.74, "H–O, forming": 1.16, "Si–S, forming": 2.47}, "desorption_barrier_of_the_by_product_eV": {"r²SCAN+rVV10": 0.2, "rev-vdW-DF2": 0.06, "optB88-vdW": 0.13, "HSE06-D3(BJ)": 0.06, "ωB97M-V": 0.17, "spread": "0.14 eV (70%)"}, "vibrations": "calculated", "log10_prefactor_per_second_at_250_C": 11.9}, "other_reactions": [{"equation": "BuSH → SBu* + H*, by S–H scission, opening one of the face's Si–O bonds", "notes_on_the_results": {"doubts": ["At 250 °C its product mostly falls back.", "A path with a saddle 0.12 eV lower was passed over, for its poorer product or its other stages."]}}]}}, "inhibitor_layers": {"Mo(110)": {"form": "a layer of C₄H₉S from BuSH, held by S–Mo bonds (BuSH → C₄H₉S* + ½ H₂)", "molecules_in_the_cell": 9, "molecules_per_nm2": 5.9, "height_Å": 7.8, "bonds_to_the_face": {"S–Mo": {"for_each_molecule": 3.0, "mean_Å": 2.52}}, "share_of_the_face_hidden_from_above": 1.0, "widest_opening_from_above_Å": 0.0, "widest_opening_with_one_missing_Å": 0.5, "energy_of_adding_the_first_eV": {"r²SCAN+rVV10": -3.02, "rev-vdW-DF2": -2.81, "optB88-vdW": -2.8, "spread": "0.22 eV (7%)"}, "loss_by_heat": {"equation": "C₄H₉S* → C₄H₉* + S*", "doubts": ["Some of these results are doubtful; see the notes after them."], "reaction_energy_eV": {"r²SCAN+rVV10": -0.21, "rev-vdW-DF2": -0.24, "optB88-vdW": -0.14, "spread": "0.10 eV (48%)"}, "vibrations": "calculated and estimated", "notes_on_the_results": {"doubts": ["By r²SCAN+rVV10 at 250 °C its product mostly falls back, so its rate of crossing is an upper limit on its decomposing by this path.", "In C₄H₉S* → C₄H₉* + S* nothing was followed to the gas. Its products were reached by no joined path, and may still lie far above their lowest places. So the molecule may decompose nearly as fast as it crosses that top.", "Its reaction energy is that of a lower form of the product, to which no way was calculated.", "The layer is crowded, in that its weakest molecule gains 0.7 eV less than a lone one in r²SCAN+rVV10. Any one molecule's loss can relieve that, so a fast loss may only thin the layer."]}}, "loss_by_H₂": {"equation": "C₄H₉S* + H₂ → BuSH + H*", "doubts": ["Some of these results are doubtful; see the notes after them."], "reaction_energy_with_the_by_product_in_the_gas_eV": {"r²SCAN+rVV10": 1.88, "rev-vdW-DF2": 1.78, "optB88-vdW": 2.0, "spread": "0.22 eV (12%)"}, "vibrations": "calculated", "log10_rate_per_molecule_per_second": {"r²SCAN+rVV10": [-17.1, -10.2, -5.9], "rev-vdW-DF2": [-13.7, -7.8, -4.8], "optB88-vdW": [-15.5, -9.7, -6.6], "spread": [3.4, 2.4, 1.8]}, "notes_on_the_results": {"doubts": ["Its path passes through a minimum at -1.18 eV in r²SCAN+rVV10, and its rate includes the wait there, with another state's vibrations standing in for that minimum's.", "Its saddle is that of one stage of the reaction, and wasn't joined to the reactants and the product, so a higher one may lie on the way.", "The saddle relaxes back to a split H₂, whose energy is known only in r²SCAN+rVV10. The other methods' rates shift that by their median difference in 35 like losses on this face.", "This is of H₂'s binding. No bound state of the whole molecule was found.", "The layer is crowded, in that its weakest molecule gains 0.7 eV less than a lone one in r²SCAN+rVV10. Any one molecule's loss can relieve that, so a fast loss may only thin the layer."]}}}, "SiO₂": {"form": "a layer of C₄H₉S from BuSH, held by S–Si bonds, in place of some of the face's OH (BuSH + OH* → C₄H₉S* + H₂O)", "molecules_in_the_cell": 5, "molecules_per_nm2": 3.4, "height_Å": 3.5, "bonds_to_the_face": {"S–Si": {"for_each_molecule": 1.0, "mean_Å": 2.11}}, "share_of_the_face_hidden_from_above": 0.94, "widest_opening_from_above_Å": 1.6, "widest_opening_with_one_missing_Å": 2.4, "face's_protons_left_in_the_cell": {"O–H": 1}, "energy_of_adding_the_first_eV": {"r²SCAN+rVV10": 0.24, "rev-vdW-DF2": 0.19, "optB88-vdW": 0.06, "HSE06-D3(BJ)": 0.06, "ωB97M-V": 0.2, "spread": "0.18 eV (75%)"}, "notes_on_the_results": {"doubts": ["By r²SCAN+rVV10 this form wouldn't be taken up in 100 s at 100 Pa and then stay for a second, between 100 and 300 °C, so the layer may not form.", "At 200 °C, with the inhibitor at 100 Pa and what it gives off at 0.1 Pa, this layer's free energy is about 1.7 eV a cell above that of the clean face, by r²SCAN+rVV10 and a lone molecule's thermal terms. So it would fill only with more of the inhibitor, or less of that gas."]}}}, "precursor_on_a_full_layer": {"Mo(110)": {"note": "These take the layer as given, though r²SCAN+rVV10 doesn't show it to stay at 150 or 250 or 350 °C.", "cell": "1.54 nm², with 214 atoms in the slab and its layer, 2×2 k-points and a cutoff of 540 eV", "whole_molecule": {"held_by": "no bond or hydrogen bond, going by distances", "shortest_distances_Å": {"its H to an inhibitor's C": 2.73}, "height_of_its_Mo_above_the_undisturbed_layer's_highest_heavy_atom_Å": 3.7, "bader_charge_of_the_bound_molecule_e": -0.12, "binding_energy_eV": {"r²SCAN+rVV10": -0.49, "rev-vdW-DF2": -0.41, "optB88-vdW": -0.61, "spread": "0.20 eV (41%)"}, "vibrations": "estimated", "desorption": {"log10_rate_constant_per_second": {"r²SCAN+rVV10": ["at once", "at once", "at once"], "rev-vdW-DF2": ["at once", "at once", "at once"], "optB88-vdW": [12.0, "at once", "at once"]}}}}, "SiO₂": "It wasn't calculated, since this layer isn't shown to stay at any of these temperatures, by any of the methods."}, "precursor_on_a_layer_with_one_molecule_missing": {"Mo(110)": {"note": "These take the layer as given, though r²SCAN+rVV10 doesn't show it to stay at 150 or 250 or 350 °C.", "cell": "1.54 nm², with 200 atoms in the slab and its layer, 2×2 k-points and a cutoff of 540 eV", "whole_molecule": {"held_by": "no bond or hydrogen bond, going by distances", "shortest_distances_Å": {"its O to an inhibitor's H": 2.5}, "height_of_its_Mo_above_the_undisturbed_layer's_highest_heavy_atom_Å": 2.6, "bader_charge_of_the_bound_molecule_e": -0.19, "binding_energy_eV": {"r²SCAN+rVV10": -0.63, "rev-vdW-DF2": -0.61, "optB88-vdW": -0.91, "spread": "0.30 eV (48%)"}, "vibrations": "estimated", "desorption": {"log10_prefactor_per_second_at_250_C": 17.9, "log10_rate_constant_per_second": {"r²SCAN+rVV10": [11.7, 12.9, "at once"], "rev-vdW-DF2": [11.9, "at once", "at once"], "optB88-vdW": [8.5, 10.3, 11.5], "spread": [3.4, null, null]}}}}, "SiO₂": "It wasn't calculated, since this layer isn't shown to stay at any of these temperatures, by any of the methods."}, "comparison": {"about": "These are calculated steps on ideal slabs, and no forecast of whether or where a film grows, even where the methods agree. A rule that we built on such steps called 22 of 50 published cases of selective deposition rightly (44%), where always saying “no selectivity” gets 25. What follows comes from the same states as the rates above. The precursor's uptake is how often an empty site gains it for at least a second. Where the bound molecule stays that long, every collision is assumed to count, less any that a calculated saddle before that state turns back. Otherwise it's the collisions times the chance of its likeliest reaction that leaves its central atom there. It has a range where a product can fall back or carry that atom off, or where the whole molecule, if it ignored its neighbours, would fill most sites but leaves within a second, as the further step that uses that state up takes a second or no time. Where r²SCAN+rVV10 has a by-product leave within that second, its calculated exit is the further step, and gives no range. By our own criterion the inhibitor stays where a lone molecule takes the layer's form within 100 s at 100 Pa, and then can't return to the gas within a second. A form that loses an H to a metal, or an acidic one to a bare metallic nitride's N or a metal's adsorbed O (whose hop to the metal is assumed), stays instead unless it's over 0.2 eV uphill in free energy, with that H adsorbed or gone as H₂ at 0.1 Pa, and always where we lack the H's energy. The layer is then taken to be complete, unless heat removes one of its molecules, or takes one over the top of a scission on a metal (other than a β hydrogen's), within a second, which may only thin it, and the precursor then has no rate. Nor has it where a form that wouldn't last crosses such a top, or loses one of two fragments other than H, sooner than it returns to the gas. Otherwise, where no form stays the surface is taken to be clean, though a few molecules may still break there, and where only another form does, whose layer wasn't calculated, the precursor has no rate. A layer is full by our own cut-off on what a further molecule gains, and a missing molecule's site is as it was before the inhibitor came. Further bonds, cross-links and reactions of a molecule's leftover ligands are left out, and only a few sorts of loss were searched. A form that has given off a by-product is assumed not to return, though on a hydroxylated oxide it might, by taking a neighbouring OH's proton.", "the_inhibitor's_fate": {"Mo(110)": {"r²SCAN+rVV10": ["thins or decomposes", "thins or decomposes", "thins or decomposes"], "rev-vdW-DF2": ["thins or decomposes", "thins or decomposes", "thins or decomposes"], "optB88-vdW": ["thins or decomposes", "thins or decomposes", "thins or decomposes"]}, "SiO₂": {"r²SCAN+rVV10": ["reacts too slowly to stay", "reacts too slowly to stay", "reacts too slowly to stay"], "rev-vdW-DF2": ["reacts too slowly to stay", "reacts too slowly to stay", "reacts too slowly to stay"], "optB88-vdW": ["reacts too slowly to stay", "reacts too slowly to stay", "reacts too slowly to stay"], "HSE06-D3(BJ)": ["reacts too slowly to stay", "reacts too slowly to stay", "reacts too slowly to stay"], "ωB97M-V": ["reacts too slowly to stay", "reacts too slowly to stay", "reacts too slowly to stay"]}}, "log10_of_the_precursor's_uptake_on_Mo(110)_over_that_on_SiO₂": {"without the inhibitor": {"r²SCAN+rVV10": [6.4, "5.8 to 8.5", "5.7 to 10.0"], "rev-vdW-DF2": ["5.8 to 7.6", "5.8 to 9.6", "5.7 to 11.0"], "optB88-vdW": ["0.0 to 3.7", "2.8 to 6.5", "3.2 to 8.3"], "spread": [6.4, 3.1, 2.7]}}, "at_250_C": {"without the inhibitor": "By r²SCAN+rVV10, on Mo(110) the precursor binds by 5.9 eV and stays, and is assumed to be taken up at every collision, which is an upper limit, as any barrier on its way in is left out. On Mo(110) its bound state already has a bond far longer than in the gas, and so is partly reacted. On SiO₂ the precursor is taken up by reacting (O–H* + Mo(cht)(CO)₃ → O–Mo(CO)₃(cht·H)*), at about 10^-4 s⁻¹, or at about 10^-2 s⁻¹ if that product, which can fall back, is used up at once. On SiO₂ that reaction may have an easier way than the one that is given, so the rate may be too low. Its calculated uptake is at least tenfold faster on Mo(110) by all 3 methods."}}, "run_times": {"about": "Measured hours of all the calculations that this pair draws on, most of which other records share. A card is a GPU.", "programs": ["dft", "dft", "PET-MAD-S 1.6.0", "dft-python", "simple-dftd3 1.7"], "r²SCAN+rVV10": {"core_hours": 2054.64}, "rev-vdW-DF2": {"core_hours": 221.44}, "optB88-vdW": {"core_hours": 208.61}, "HSE06-D3(BJ)": {"core_hours": 0.22, "card_hours": 0.12}, "ωB97M-V": {"core_hours": 0.59, "card_hours": 0.24}, "searches, and other runs": {"core_hours": 708.61, "card_hours": 0.29}}}